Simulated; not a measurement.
{"formula": "LiCrAsO", "space_group": "Pmma", "property": "electric field gradients and quadrupole couplings", "method": {"name": "r²SCAN", "program": "dft", "known_error": "In our tests on 74 crystals, none a known magnet or with a U, 83 quadrupole couplings lay typically 10% from the measured ones, but small ones can be far off, and in four salts with nearly degenerate d orbitals Fe's Mössbauer splittings were mostly 1.6 to 3 times too large."}, "notes": ["The gradients are for atoms at rest. Vzz is the tensor's principal value of largest size. A coupling is the size of eQVzz/h, for the isotope's tabulated quadrupole moment Q (Stone, IAEA, INDC(NDS)-0833, 2021).", "The gradients are those of the magnetic state, whose order, uneven filling of the orbitals or slight distortion can give a site a gradient or an asymmetry that the structure's symmetry forbids. Where it makes a site's atoms differ, the largest is given. An NQR line leaves out the hyperfine field of that order, which would split it.", "The remaining notes are on the crystal's structure and ground state.", "r²SCAN can give a metal moments that are too large, or that the real one lacks, and can choose the wrong order."], "caution": "Some of these results are doubtful; see the notes after them.", "values": {"sites": {"Li": {"Vzz_1e21_V_per_m2": -0.33, "asymmetry": 0.87, "isotope": "7Li", "quadrupole_coupling_size_MHz": 0.317, "highest_NQR_line_MHz": 0.178}, "Cr": {"Vzz_1e21_V_per_m2": -9.02, "asymmetry": 0.11, "isotope": "53Cr", "quadrupole_coupling_size_MHz": 32.7, "highest_NQR_line_MHz": 16.4}, "As": {"Vzz_1e21_V_per_m2": -17.4, "asymmetry": 0.94, "Vzz_axis": "along c (towards a neighbouring Li)", "isotope": "75As", "quadrupole_coupling_size_MHz": 131, "highest_NQR_line_MHz": 74.5}, "O": {"Vzz_1e21_V_per_m2": -6.2, "asymmetry": 0.57, "isotope": "17O", "quadrupole_coupling_size_MHz": 3.84, "highest_NQR_line_MHz": 1.09}}}, "structure": {"cell": {"a": 5.524, "b": 3.239, "c": 6.329}, "sites": [["Li", "2e", 0.25, 0, 0.3531], ["Cr", "2b", 0, 0.5, 0], ["As", "2e", 0.25, 0, 0.7812], ["O", "2f", 0.25, 0.5, 0.2106]], "relaxed_in": "r²SCAN", "starting_structure": "a calculated one from the Open Quantum Materials Database"}, "ground_state": {"method": "r²SCAN", "program": "dft", "energy_above_hull_meV_per_atom": 220, "magnetic_order": "ferromagnetic", "kind_of_order_is_decided_in_this_method": false}, "notes_on_the_results": {"notes": ["By Löwdin's projections, As's p orbital along the axis of Vzz holds 1.45 electrons, and the two across it 1.13 each on average. These counts move charge from anions to cations, so they compare only between sites with like neighbours, and to about 0.03 electron. In our tests such counts followed large changes of a gradient, but not always those of about 10%.", "At Li, Cr and O, a coarser mesh of k-points may change the gradient by up to a quarter, or by 0.04 × 10²¹ V/m² where it is small.", "Where the asymmetry is near 1, Vzz's sign and axis say little.", "The remaining notes are on the crystal's structure and ground state.", "The magnetic order is undecided, since the lowest states are too close to rank with confidence.", "The ground state's bands, in r²SCAN, touch or overlap only slightly, and that functional can close a real gap."]}, "run_times": {"this_property": ["r²SCAN single point with electric field gradients, 2 runs (8 atoms, spin-polarised): 54 s (1,568 k-points) and 88 s (3,564 k-points) on 16 vCPUs (Intel Xeon).", "r²SCAN single point (8 atoms, 768 k-points, spin-polarised): 38 s on 16 vCPUs (Intel Xeon).", "Together these used 48 vCPU-minutes."]}}